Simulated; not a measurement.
{"formula": "BaMoF5", "space_group": "C2/c", "property": "band gap and magnetic moments under pressure", "method": {"name": "r²SCAN+U (U = 2.7 eV on Mo), from cells of slightly less and more volume with the shape and atoms relaxed, at 0 K", "program": "dft", "known_error": "In our tests of r²SCAN on nine mostly stiff crystals without moments, the gap's dE/d ln V was on average 1.0 eV from the measured one and its dE/dP 7 meV per GPa, though a soft crystal's error per GPa can be many times that, and those tests say nothing of a magnet's slopes."}, "notes": ["The remaining notes are on the crystal's structure and ground state.", "The gap in r²SCAN+U may be too narrow, but a U on Mo or W can also open a gap in a crystal that is really a metal.", "r²SCAN+U can choose the wrong magnetic order, or give one to a crystal that really has none."], "caution": "Some of these results are doubtful; see the notes after them.", "structure": {"cell": {"a": 10.001, "b": 7.269, "c": 8.281, "beta": 114.44}, "sites": [["Ba", "4e", 0, 0.4558, 0.25], ["Mo", "4a", 0, 0, 0], ["F", "4e", 0, 0.067, 0.25], ["F", "8f", 0.0095, 0.2823, 0.9725], ["F", "8f", 0.2225, 0.019, 0.6128]], "relaxed_in": "r²SCAN+U (U = 2.7 eV on Mo)", "starting_structure": "a calculated one from the Alexandria database"}, "values": {"gap_slope_with_pressure_meV_per_GPa": null, "gap_slope_with_log_volume_eV": null, "least_direct_gap_slope_with_log_volume_eV": null, "log_moment_slope_with_log_volume": null, "hydrostatic_bulk_modulus_GPa": null}, "ground_state": {"method": "r²SCAN+U", "program": "dft", "energy_above_hull_meV_per_atom": 45, "band_gap_eV": 3.94, "magnetic_order": "antiferromagnetic"}, "notes_on_the_results": {"notes": ["Under pressure the structure rearranges, with atoms moving by up to 0.14 Å, so the numbers that follow may be far off, and don't count as results. With 2% less and more volume (steps of 0.02 in ln V), and the shape and atoms relaxed, in the same magnetic order, the pressure changes by +0.88 and −1.12 GPa, which is a bulk modulus of 49.8 GPa. Each 1% of volume changes a by 0.22%, b by 0.44% and c by 0.26%, and the angles too. The r²SCAN+U gap changes by +42 meV when squeezed and by −24 meV when stretched. Those make no single slope. The squeezed side alone gives a dE/d ln V of −2.11 eV and the stretched side −1.22, and neither counts as a result. The least direct gap changes by +39 meV when squeezed and by −27 meV when stretched. Those make no single slope. The squeezed side alone gives a dE/d ln V of −1.97 eV and the stretched side −1.33, and neither counts as a result. The integral of the spin density's size, which is 0.43 μB per atom, changes by −0.09% when squeezed and by +0.08% when stretched, so d ln m/d ln V is 0.04.", "The remaining notes are on the crystal's structure and ground state.", "The crystal lies 45 meV per atom above another structure of this formula, one built by analogy with a form of BaCrF₅, in space group P2_12_12_1."]}, "run_times": {"this_property": ["r²SCAN+U relaxation in a fixed cell, 9 runs (14 atoms, 144 k-points, spin-polarised): from 39 s (4 steps) to 61 s (5 steps) on 16 vCPUs (AMD EPYC), summing to 7.5 min.", "r²SCAN+U single point with band energies, 3 runs (14 atoms, 144 k-points, bands at 94 k-points, spin-polarised): 33 to 35 s each on 16 vCPUs (AMD EPYC), summing to 1.7 min.", "Together these used 2.4 vCPU-hours."]}}